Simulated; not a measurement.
{"material": "amorphous SiO₂/largely crystalline HfO₂ with an oxide layer of 50% Gd and 50% Zr", "family": "dipole layers between amorphous silica and largely crystalline hafnia", "design": {"dopant": "Gd", "codopant": "Zr", "share": 50}, "added_cations_1e14_per_cm2": {"Gd": 3.63, "Zr": 3.63}, "method": "Learned potentials made this structure. NEP89 quenched the two films, and PET-MAD relaxed them, and then, with every mass set to 25 u, melted the middle of the stack at 5000 K, held it at 3200 K for 4.5 ps, cooled it to 1400 K in 9 ps and then to 100 K, and relaxed it. r²SCAN in VASP at 420 eV (PAW, Γ point, dipole correction) then relaxed it for up to 12 steps, towards 0.12 eV/Å. Atoms tagged 0 stayed where the potentials put them, and those tagged 2 moved as one body. A threshold shift is the vacuum step of a blank, which is the same stack with a layer of HfO₂, less this stack's. The learned potential is poor for open 4f shells, so it melted Y in place of Gd, and only the DFT relaxation tells the two apart. There Gd is trivalent, with its 4f electrons held in the core, so their levels are left out of the gap. Our DFT code has no PAW file of Eu, Gd or Yb with 4f in the core, so VASP calculated these cells. The undoped ones are our DFT code's.", "check_against_measurements": "This method missed its check: for six elements, differences between mean shifts were 0.32 V off, where 0.25 was allowed and predicting no change gives 0.44. That supports a large change's direction, and not its size. The other quantities are unchecked. Measured with Gd alone, in other stacks: about −0.35 V from a cap of unknown dose, though +0.11 V without the gate's silicon overlayer (Caraveo-Frescas et al., Applied Physics Letters, 2012). No measured shift was compared for Zr.", "limits": "There is no silicon channel, gate metal or fixed charge, and the layer was put at the interface by hand. The potentials have no explicit long-range electrostatics. PET-MAD's energies favour large dipoles more than r²SCAN's do, so it probably exaggerates differences between layers. The slab's free faces can set its gap. The melt's height is fixed by an assumed volume for each oxide, which the added thickness mostly repeats.", "note": "This is one small glass. Its step scatters from glass to glass by 0.6 to 1.2 V, depending on the layer, so only the mean of many is a prediction. A state's shares are of its weight inside VASP's PAW spheres, and another division would give other shares.", "zero_of_the_shifts": "The blank only adds HfO₂ to HfO₂, which should shift nothing, yet its vacuum step lies 0.26 ± 0.05 V from that of the stack with no layer, for an unknown cause. So the zero of these shifts is unsure by about that much, and those from the blank were mostly more negative than the measured ones. This layer's mean shift is negative from the blank and positive from the stack with no layer, so the calculation doesn't show which way it moves a threshold.", "threshold_shift_of_all_cells_V": {"mean": -0.202, "standard_error": 0.063, "cells": 128, "mean_from_the_stack_with_no_layer": 0.063}, "r2SCAN": {"vacuum_step_hafnia_less_silica_eV": -1.534, "slab_gap_eV": 3.983, "highest_filled_state_shares": {"O": 0.91, "Si": 0.0, "Hf": 0.08, "Zr": 0.01, "Gd": 0.01}, "lowest_empty_state_shares": {"O": 0.14, "Si": 0.0, "Hf": 0.84, "Zr": 0.02, "Gd": 0.0}, "threshold_shift_V": -0.058, "largest_force_left_eV_per_angstrom": 0.178, "dopants": {"Gd": {"effective_coordination_number": 5.27, "oxygen_bond_angstrom": 2.303, "share_of_its_oxygens_on_Si": 0.28, "share_of_its_oxygens_on_Hf": 0.5}, "Zr": {"effective_coordination_number": 5.09, "oxygen_bond_angstrom": 2.061, "share_of_its_oxygens_on_Si": 0.21, "share_of_its_oxygens_on_Hf": 0.58}}, "Si_O_Si_bridges": 45, "oxygens_on_one_Si": 6, "O_O_bonds": 0}, "structure_from_the_learned_potentials": {"cell_angstrom": [10.5, 10.5, 29.0], "elements": "O O O Si O Si O Si O O O Si Si O Si O Si O O Si O O O Si Si O O O Si Si O Si O Si O Si O Si O Si O O Si O Si O O O O Si O O O O O O O O O O Si O Si O Si O O O O O Si O O O O O Hf O Hf Hf Hf Hf O O O O Hf O O Hf O O Hf O O Hf O O Hf O O O Hf O O O O Hf O Hf Hf O O O Hf O Hf O Hf O Hf O O Hf O O O O O O O O O O Hf Hf O Hf O Hf O O Hf O O O O O Zr O Zr O O O Gd Zr O Gd Zr O O O Gd O O Gd", "tags": "0001011001011100000101101101110001101010100110110100101011000011010100011111211122112121222222122211211121212212221112121112222121121121221221121111111111111111111111", "positions_angstrom": [[5.747, 2.725, 7.504], [1.735, 3.892, 5.536], [0.318, 4.396, 7.682], [6.573, 2.678, 8.886], [6.294, 5.914, 7.365], [5.122, 3.339, 11.515], [9.824, 6.517, 9.758], [0.259, 4.372, 6.055], [9.318, 0.576, 5.274], [3.656, 3.554, 12.062], [5.131, 6.697, 5.269], [9.644, 8.036, 10.432], [0.408, 5.448, 9.018], [0.585, 4.358, 10.185], [8.843, 1.992, 5.934], [10.344, 5.91, 5.652], [7.461, 5.685, 8.467], [9.013, 8.357, 5.914], [1.593, 8.544, 7.638], [7.051, 10.069, 9.87], [6.5, 4.325, 5.314], [5.973, 9.134, 9.093], [0.032, 0.125, 12.63], [5.953, 2.95, 5.916], [1.798, 8.022, 9.156], [7.445, 6.557, 12.707], [3.918, 0.04, 8.501], [0.591, 4.701, 12.911], [8.76, 7.304, 13.363], [4.396, 9.01, 8.77], [9.634, 3.344, 5.444], [9.035, 6.769, 6.116], [1.346, 0.962, 8.307], [10.342, 4.149, 11.58], [4.086, 2.528, 14.938], [6.416, 5.857, 5.735], [0.604, 8.66, 10.052], [2.049, 9.017, 6.156], [7.148, 1.126, 9.179], [10.226, 0.905, 8.337], [7.174, 6.223, 10.001], [4.352, 7.884, 7.608], [3.193, 3.701, 6.264], [1.718, 6.4, 8.951], [7.386, 5.51, 11.477], [0.735, 9.336, 5.298], [3.244, 8.436, 9.789], [6.062, 4.648, 11.904], [9.304, 1.963, 7.503], [6.737, 0.866, 12.443], [8.743, 6.346, 7.689], [9.842, 10.011, 7.611], [2.364, 7.42, 15.993], [4.4, 3.028, 5.351], [8.401, 9.083, 10.006], [3.531, 5.275, 6.745], [5.416, 2.977, 9.982], [10.384, 2.579, 11.876], [7.236, 1.981, 5.599], [2.794, 10.474, 6.263], [9.833, 9.723, 6.01], [7.792, 6.409, 5.161], [9.815, 1.096, 11.581], [5.814, 2.205, 12.462], [3.943, 6.858, 6.371], [9.883, 0.926, 9.939], [7.516, 4.09, 8.784], [9.579, 7.779, 12.028], [2.828, 7.73, 5.558], [3.059, 2.506, 7.386], [2.815, 0.906, 7.616], [6.313, 10.304, 11.294], [2.231, 2.8, 20.17], [0.691, 10.439, 18.092], [9.597, 4.529, 16.364], [5.772, 8.332, 16.208], [0.459, 5.643, 23.409], [2.168, 0.307, 20.175], [9.275, 3.842, 18.233], [0.494, 1.272, 19.679], [2.21, 8.308, 22.304], [7.458, 5.644, 23.409], [7.87, 5.36, 18.636], [9.191, 2.83, 20.159], [7.459, 6.896, 21.825], [3.971, 5.008, 18.312], [9.208, 8.307, 22.307], [2.238, 5.486, 19.977], [7.456, 4.172, 22.021], [5.705, 3.056, 22.311], [0.457, 9.422, 22.021], [9.206, 4.496, 23.836], [7.459, 0.392, 23.415], [7.456, 1.645, 21.833], [6.447, 0.252, 13.881], [0.458, 0.391, 23.415], [5.712, 9.744, 23.836], [2.208, 4.494, 23.838], [2.085, 4.034, 18.519], [2.27, 7.996, 20.171], [7.461, 9.425, 22.018], [5.77, 0.319, 19.444], [7.405, 7.061, 19.679], [5.708, 4.802, 16.527], [5.703, 1.688, 23.787], [3.937, 5.278, 14.511], [2.206, 6.936, 23.776], [0.655, 6.835, 19.809], [5.708, 6.939, 23.779], [3.957, 5.644, 23.407], [5.999, 4.287, 18.487], [3.954, 4.17, 22.019], [9.206, 9.743, 23.839], [9.209, 1.686, 23.787], [5.44, 9.162, 18.055], [9.259, 7.756, 20.196], [3.789, 5.972, 16.365], [2.205, 1.684, 23.79], [9.445, 9.462, 17.78], [5.705, 4.498, 23.833], [3.797, 1.236, 19.712], [5.636, 8.164, 20.044], [3.964, 7.625, 17.974], [2.206, 3.053, 22.314], [0.458, 6.895, 21.824], [3.958, 6.896, 21.824], [2.21, 9.742, 23.834], [7.565, 8.514, 18.196], [9.21, 6.937, 23.781], [7.835, 3.36, 14.308], [0.396, 7.821, 18.075], [0.458, 1.644, 21.832], [3.625, 10.214, 18.064], [0.216, 5.222, 18.642], [9.206, 3.056, 22.313], [3.929, 6.624, 19.75], [3.955, 1.645, 21.832], [5.711, 8.308, 22.305], [5.782, 5.701, 19.904], [3.96, 0.391, 23.414], [3.962, 9.424, 22.02], [9.024, 0.319, 19.347], [7.378, 1.516, 19.714], [0.458, 4.171, 22.022], [5.723, 0.344, 16.66], [8.272, 8.543, 14.243], [2.076, 4.869, 16.534], [2.346, 0.044, 15.732], [7.022, 9.639, 15.376], [8.252, 1.22, 12.039], [3.925, 1.172, 16.366], [8.765, 4.626, 11.576], [8.669, 0.018, 16.266], [9.557, 6.266, 14.347], [5.771, 3.933, 14.507], [2.051, 9.077, 17.187], [0.493, 2.665, 18.176], [0.185, 0.291, 14.789], [9.613, 3.973, 14.459], [3.542, 2.377, 17.973], [0.524, 2.532, 14.708], [5.686, 2.867, 20.088], [2.468, 3.73, 13.866], [0.168, 8.91, 16.003], [7.454, 2.781, 18.112], [0.348, 6.526, 16.222]]}, "structure_after_r2SCAN": {"cell_angstrom": [10.5, 10.5, 29.0], "elements": "O O O Si O Si O Si O O O Si Si O Si O Si O O Si O O O Si Si O O O Si Si O Si O Si O Si O Si O Si O O Si O Si O O O O Si O O O O O O O O O O Si O Si O Si O O O O O Si O O O O O Hf O Hf Hf Hf Hf O O O O Hf O O Hf O O Hf O O Hf O O Hf O O O Hf O O O O Hf O Hf Hf O O O Hf O Hf O Hf O Hf O O Hf O O O O O O O O O O Hf Hf O Hf O Hf O O Hf O O O O O Zr O Zr O O O Gd Zr O Gd Zr O O O Gd O O Gd", "tags": "0001011001011100000101101101110001101010100110110100101011000011010100011111211122112121222222122211211121212212221112121112222121121121221221121111111111111111111111", "positions_angstrom": [[5.747, 2.725, 7.504], [1.735, 3.892, 5.536], [0.318, 4.396, 7.682], [6.586, 2.669, 8.88], [6.294, 5.914, 7.365], [5.221, 3.316, 11.534], [9.916, 6.519, 9.704], [0.259, 4.372, 6.055], [9.318, 0.576, 5.274], [3.807, 3.707, 12.117], [5.131, 6.697, 5.269], [9.691, 8.047, 10.344], [0.498, 5.445, 8.991], [0.737, 4.334, 10.122], [8.843, 1.992, 5.934], [10.344, 5.91, 5.652], [7.461, 5.685, 8.467], [9.013, 8.357, 5.914], [1.593, 8.544, 7.638], [7.111, 10.06, 9.806], [6.5, 4.325, 5.314], [6.007, 9.147, 9.043], [0.137, 0.15, 12.57], [5.953, 2.95, 5.916], [1.854, 8.02, 9.148], [7.586, 6.42, 12.782], [3.918, 0.04, 8.501], [0.782, 4.786, 12.793], [8.872, 7.323, 13.319], [4.427, 9.018, 8.76], [9.634, 3.344, 5.444], [9.035, 6.769, 6.116], [1.346, 0.962, 8.307], [10.513, 4.151, 11.525], [4.431, 2.927, 14.92], [6.416, 5.857, 5.735], [0.664, 8.667, 10.038], [2.049, 9.017, 6.156], [7.188, 1.124, 9.139], [10.226, 0.905, 8.337], [7.262, 6.24, 10.011], [4.352, 7.884, 7.608], [3.193, 3.701, 6.264], [1.805, 6.402, 8.911], [7.546, 5.476, 11.449], [0.735, 9.336, 5.298], [3.293, 8.44, 9.794], [6.265, 4.567, 11.858], [9.304, 1.963, 7.503], [6.824, 0.829, 12.427], [8.743, 6.346, 7.689], [9.842, 10.011, 7.611], [2.65, 7.81, 15.875], [4.4, 3.028, 5.351], [8.46, 9.077, 9.88], [3.531, 5.275, 6.745], [5.44, 2.939, 9.988], [10.477, 2.598, 11.876], [7.236, 1.981, 5.599], [2.794, 10.474, 6.263], [9.833, 9.723, 6.01], [7.792, 6.409, 5.161], [9.878, 1.128, 11.564], [5.87, 2.135, 12.438], [3.943, 6.858, 6.371], [9.892, 0.952, 9.93], [7.516, 4.09, 8.784], [9.539, 7.831, 11.933], [2.828, 7.73, 5.558], [3.059, 2.506, 7.386], [2.815, 0.906, 7.616], [6.438, 10.266, 11.263], [2.509, 3.211, 20.0], [0.88, 10.859, 17.89], [9.805, 4.801, 16.266], [5.756, 8.38, 16.203], [0.687, 6.042, 23.243], [2.364, 0.716, 20.003], [9.526, 4.234, 18.127], [0.703, 1.664, 19.508], [2.438, 8.706, 22.138], [7.686, 6.043, 23.243], [8.155, 5.739, 18.574], [9.429, 3.203, 20.014], [7.687, 7.295, 21.659], [4.252, 5.438, 18.137], [9.436, 8.706, 22.141], [2.464, 5.851, 19.777], [7.684, 4.571, 21.855], [5.933, 3.455, 22.145], [0.685, 9.821, 21.855], [9.434, 4.895, 23.67], [7.687, 0.79, 23.249], [7.684, 2.044, 21.667], [6.561, 0.16, 13.848], [0.686, 0.79, 23.249], [5.94, 10.143, 23.67], [2.436, 4.893, 23.672], [2.378, 4.415, 18.297], [2.467, 8.355, 20.07], [7.689, 9.824, 21.852], [5.99, 0.728, 19.308], [7.644, 7.457, 19.521], [6.074, 5.28, 16.431], [5.931, 2.087, 23.621], [4.294, 5.747, 14.422], [2.434, 7.335, 23.61], [0.887, 7.196, 19.663], [5.936, 7.338, 23.613], [4.185, 6.042, 23.241], [6.269, 4.699, 18.358], [4.182, 4.569, 21.853], [9.434, 10.142, 23.673], [9.437, 2.085, 23.621], [5.584, 9.508, 18.025], [9.487, 8.166, 20.019], [4.207, 6.525, 16.22], [2.433, 2.083, 23.624], [9.684, 9.8, 17.657], [5.933, 4.897, 23.667], [4.0, 1.652, 19.572], [5.881, 8.569, 19.918], [4.031, 8.09, 17.982], [2.434, 3.452, 22.148], [0.686, 7.294, 21.658], [4.186, 7.295, 21.658], [2.438, 10.14, 23.668], [7.746, 8.862, 17.972], [9.438, 7.336, 23.615], [8.109, 3.492, 14.248], [0.662, 8.223, 17.984], [0.686, 2.042, 21.666], [3.847, 10.634, 17.974], [0.482, 5.641, 18.399], [9.434, 3.455, 22.147], [4.136, 6.974, 19.631], [4.183, 2.044, 21.666], [5.939, 8.706, 22.139], [6.023, 6.134, 19.735], [4.188, 0.79, 23.248], [4.19, 9.822, 21.854], [9.228, 0.702, 19.183], [7.6, 1.907, 19.562], [0.686, 4.57, 21.856], [5.949, 0.494, 16.548], [8.32, 8.483, 14.257], [2.408, 5.252, 16.33], [2.635, 0.37, 15.613], [7.179, 9.652, 15.393], [8.328, 1.25, 12.049], [4.207, 1.478, 16.235], [8.945, 4.654, 11.472], [8.851, 0.186, 16.094], [9.848, 6.401, 14.23], [6.111, 4.342, 14.425], [2.294, 9.43, 17.097], [0.755, 3.079, 18.059], [0.421, 0.548, 14.685], [9.873, 4.161, 14.396], [3.818, 2.766, 17.812], [0.825, 2.794, 14.71], [5.937, 3.281, 19.95], [2.733, 4.136, 13.968], [0.416, 9.189, 15.904], [7.696, 3.179, 17.981], [0.628, 6.824, 16.125]]}, "run_times": ["melt and quench of 2 cells with the learned potential PET-MAD, 64 runs (166 atoms): 2,068 to 4,930 s each on 4 vCPUs (AMD EPYC, Intel Xeon).", "r²SCAN relaxation in VASP, 128 runs (166 atoms): 1,004 to 11,550 s each on 16 vCPUs (AMD EPYC, Intel Xeon).", "HSE06 single point in VASP, 4 runs (166 atoms): 1,607 to 2,056 s each on 16 vCPUs (AMD EPYC, Intel Xeon)."]}